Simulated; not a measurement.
{"formula": "MnV3O9", "space_group": "C2/c", "property": "lattice thermal conductivity", "of": {"temperature_K": 300}, "method": {"name": "the phonons' Boltzmann equation by relaxation times, with three-phonon and isotope scattering but none by spins, and wave-like tunnelling between branches, on forces from r²SCAN+U", "program": "The DFT code and phono3py 4.13, with our own scripts for the force constants", "known_error": "In our tests near 300 K, some in PBEsol, crystals that were too anharmonic for this method or had imaginary modes came out at 0.3 to 4 times the measured value."}, "notes": ["The crystal is taken as perfectly ordered, and any mixing of its elements on one kind of site, as in a solid solution, would usually lower the conductivity, and greatly if their masses differ widely.", "The forces are those of the antiferromagnetic state that was calculated, at 0 K. Heat that the spins carry is left out, and so is their scattering of phonons. That scattering would lower the lattice's part, above all where the spins are disordered. In our test at 300 K, MnF₂, MnO and MnTe, and NiO and Fe₂O₃ with a U, came out at 0.7 to 1.4 times their measured conductivities, but Cr₂O₃ at 3.4 times.", "An element's sites are numbered in the order in which the structure lists them.", "Wavevectors q are in the reciprocal axes of the conventional cell.", "The remaining notes are on the crystal's structure and ground state.", "In our tests on oxides, the gap in r²SCAN with a U missed measured ones by 0.5 eV on average, and was about as often too wide as too narrow.", "r²SCAN+U can choose the wrong magnetic order, or give one to a crystal that really has none."], "caution": "Some of these results are doubtful; see the notes after them.", "values": {"conductivity_W_per_m_K": null}, "structure": {"cell": {"a": 14.047, "b": 6.94, "c": 10.158, "beta": 127.87}, "sites": [["Mn", "4c", 0.25, 0.25, 0], ["V", "4e", 0, 0.4785, 0.25], ["V", "8f", 0.1234, 0.0982, 0.1901], ["O", "4a", 0, 0, 0], ["O", "8f", 0.0742, 0.3299, 0.2011], ["O", "8f", 0.103, 0.3851, 0.9133], ["O", "8f", 0.1595, 0.0418, 0.8504], ["O", "8f", 0.237, 0.1235, 0.1865]], "relaxed_in": "r²SCAN+U (U = 1.7 eV on Mn and 1 eV on V)", "starting_structure": "a calculated one from the Alexandria database"}, "ground_state": {"method": "r²SCAN+U", "program": "dft", "energy_above_hull_meV_per_atom": 10, "magnetic_order": "antiferromagnetic"}, "notes_on_the_results": {"notes": ["The conductivity isn't settled, since the fitted force constants give imaginary phonons, among them one of 22i cm⁻¹ at q = (0, 2/3, 0) (in the Brillouin zone of C2/c), with 67% of its kinetic energy on O (20% on O4 and 15% on O5) and 27% on V (23% on V2), so the crystal may be unstable at 0 K in this method, though the error from the fit or the k-points can be as large in a soft mode.", "With the imaginary modes simply left out, phono3py gives 1.6 W/(m K) at 300 K, as a mean over directions, with principal values from 1.2 to 1.9. That is by relaxation times and tunnelling, and without four-phonon scattering. It may be far off, and counts as no value. In our test in DFT, five real crystals with modes of up to 110i cm⁻¹ came out at 0.3 to 1.9 times their measured conductivities.", "Its harmonic spectrum, by frozen waves, leaves it unsettled whether any mode is imaginary. The lowest came out at 8i cm⁻¹ at q = (0, 2/3, 0)."]}, "run_times": {"this_property": ["Drawing of randomly displaced supercells: 3 s on 4 vCPUs (AMD EPYC).", "r²SCAN+U single point, 40 runs (spin-polarised): from 2.0 min (156 atoms, 4 k-points) to 21 min (260 atoms, 2×2×2 k-mesh) on 16 vCPUs, summing to 3.5 h.", "PBEsol+U single point, 3 runs (52 atoms, spin-polarised): from 21 s (18 k-points) to 51 s (54 k-points) on 16 vCPUs (Intel Xeon), summing to 97 s.", "PBEsol+U search for the lowest filling of the orbitals (52 atoms, 4 k-points, spin-polarised, light settings): 58 s on 4 vCPUs (Intel Xeon).", "PBEsol+U relaxation (52 atoms, 18 k-points, spin-polarised, 8 steps): 67 s on 16 vCPUs (Intel Xeon).", "PBEsol+U single point with band energies, 2 runs (52 atoms, 54 k-points, spin-polarised): 52 s (bands at 10 k-points) and 2.0 min (bands at 58 k-points) on 16 vCPUs (Intel Xeon).", "PBEsol+U DFPT permittivity and Born charges with their ground state (52 atoms, 32 k-points, further k-points of its own for the field's response, spin-polarised): 5.6 min on 16 vCPUs (Intel Xeon).", "phono3py, harmonic phonons, after a fit of force constants to given forces (26 atoms, 210 q-points): 5.2 min on 16 vCPUs (AMD EPYC).", "phono3py, phonon Boltzmann transport by relaxation times with three-phonon scattering, after a fit of force constants to given forces (26 atoms, 210 q-points): 5.0 min on 16 vCPUs (AMD EPYC).", "Together these used 62 vCPU-hours."]}}